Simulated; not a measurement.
{"formula": "Na2TiSb2S6", "space_group": "C2/m", "property": "relaxed structure and formation energy", "method": {"name": "r²SCAN", "program": "dft", "known_error": "On compounds other than oxides and halides in our tests, it missed measured formation enthalpies by 0.06 eV per atom and volumes by 1.6% on average. Its competing phases and elements may have used any of our builds. Put on one zero, their energies agreed within 0.13 meV per atom in nine of ten, but about one magnetic run in fifty ended in another state."}, "notes": ["A learned potential took the relaxation's first steps, and DFT finished it. No distortion of lower symmetry was looked for, except any that an order of spins or orbitals brings, so the crystal may be unstable against one.", "The values with spin–orbit coupling rest on a further run, with no atom moved. All the others leave it out.", "The hull is built from a list of measured and predicted phases of these elements, in the same method. Most of those were relaxed by a learned potential and then loosely by DFT, which in a few left the potential's cell as it was.", "In our tests the cohesive energies of 22 transition metals missed by 0.4 eV per atom on average, and a compound carries its elements' errors in proportion.", "A label such as S1 counts that element's sites, in the structure's order.", "Our list of phases has no other structure of this formula, so none was compared."], "caution": "Some of these results are doubtful; see the notes after them.", "structure": {"cell": {"a": 6.706, "b": 11.357, "c": 7.027, "beta": 109.21}, "sites": [["Na", "4g", 0, 0.1722, 0], ["Ti", "2c", 0, 0, 0.5], ["Sb", "4h", 0, 0.3313, 0.5], ["S", "4i", 0.2231, 0, 0.2872], ["S", "8j", 0.2276, 0.1554, 0.7151]], "relaxed_in": "r²SCAN", "before_relaxation": {"source": "a calculated one from the Alexandria database", "space_group": "C2/m", "cell": {"a": 6.738, "b": 11.404, "c": 7.122, "beta": 109.15}, "sites": [["Na", "4g", 0, 0.1722, 0], ["Ti", "2c", 0, 0, 0.5], ["Sb", "4h", 0, 0.3314, 0.5], ["S", "4i", 0.2229, 0, 0.2895], ["S", "8j", 0.2273, 0.1552, 0.7131]]}}, "values": {"formation_energy_eV_per_atom": -0.961, "energy_above_hull_meV_per_atom": 35, "cohesive_energy_eV_per_atom": 3.66, "band_gap_eV": 0.6, "gap_is_direct": false, "least_direct_gap_eV": 0.68, "density_g_per_cm3": 3.48, "volume_Å3_per_atom": 22.97, "magnetic_order": "none", "formation_energy_with_spin_orbit_eV_per_atom": -0.955, "band_gap_with_spin_orbit_eV": 0.59, "least_direct_gap_with_spin_orbit_eV": 0.67, "dimensions_of_bonding": 3, "is_polar": false, "nearest_neighbours_Å": {"Ti–S": 2.44, "Sb–S": 2.66, "Na–S": 2.86}, "neighbours": {"Na": "6 S (2 at 2.86, 2 at 2.90 and 2 at 2.96 Å) [NaS₆ octahedron, angles 75 to 100°]", "Ti": "6 S (2 at 2.44 and 4 at 2.49 Å) [TiS₆ octahedron]", "Sb": "6 S (2 at 2.66, 2 at 2.73 and 2 at 2.74 Å) [SbS₆ octahedron, angles 79 to 97°]", "S1": "1 Ti at 2.44 Å, 2 Sb at 2.74 Å and 2 Na at 2.86 Å", "S2": "1 Ti at 2.49 Å, 2 Sb at 2.66 and 2.73 Å and 2 Na at 2.90 and 2.96 Å"}, "shortest_distances_of_other_pairs_Å": {"Ti–Sb": 3.76, "Na–Na": 3.79, "Sb–Sb": 3.83, "Na–Sb": 3.95}, "lowest_mixture_of_other_formulas": [{"formula": "NaSbS2", "space_group": "C2/c", "share_of_atoms": 0.727, "formation_energy_eV_per_atom": -0.808, "structure_is_from": "the Materials Project"}, {"formula": "TiS2", "space_group": "P-3m1", "share_of_atoms": 0.273, "formation_energy_eV_per_atom": -1.498, "structure_is_from": "the Materials Project"}], "energy_above_that_mixture_meV_per_atom": 35}, "notes_on_the_results": {"notes": ["With a gap as narrow as this crystal's, r²SCAN can put the wrong valley lowest, as it does in Ge.", "Through its 6 S, Na shares edges with 3 Na, 2 Ti and 4 Sb, and corners with 2 Ti and 4 Sb. Through its 6 S, Ti shares edges with 4 Na and 6 Sb, and corners with 4 Na. Through its 6 S, Sb shares edges with 4 Na, 3 Ti and 3 Sb, and corners with 4 Na.", "The formation energy is relative to bcc Na, ω-Ti (lower in r²SCAN than its usual form), rhombohedral Sb and orthorhombic S₈.", "No moments survive from a start with parallel spins.", "The band gap is indirect, from the zone-boundary point k = (0.5, 0.5, 0) to the zone-boundary point k = (0, 1, 0.5). The least direct gap lies at the zone-boundary point k = (0.5, 0.5, 0). Here k is in the reciprocal axes of the conventional cell.", "Without spin–orbit coupling, a narrow gap in r²SCAN of a compound of Sb, Te, Hg or Tl can be too wide as well as too narrow."]}, "run_times": {"relaxation_and_ground_state": ["The learned potential PET-MAD, first guess at the structure, which DFT may not use (11 atoms): 14 s on 4 vCPUs (Intel Xeon).", "r²SCAN single point, 4 runs (11 atoms): from 20 s (60 k-points) to 64 s (192 k-points) on 4 vCPUs (Intel Xeon), summing to 2.5 min.", "r²SCAN relaxation (11 atoms, 84 k-points, 6 steps): 12 s on 16 vCPUs (Intel Xeon).", "r²SCAN single point with band energies (11 atoms, 100 k-points, bands at 152 k-points): 8 s on 16 vCPUs (AMD EPYC).", "r²SCAN single point with band energies (11 atoms, 100 k-points, bands at 13 k-points): 33 s on 4 vCPUs (Intel Xeon).", "r²SCAN+SOC single point with band energies (11 atoms, 60 k-points, bands at 9 k-points): 17 s on 16 vCPUs (Intel Xeon).", "Together these used 23 vCPU-minutes."]}}